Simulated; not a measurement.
{"formula": "Cs2ZnGe3S8", "space_group": "P2_1/c", "property": "relaxed structure and ground state", "method": {"name": "RPBE", "program": "dft", "in_general": "The crystal is relaxed with density functional theory in a plane-wave PAW code, using RPBE, a GGA functional, with spin. DFT starts from a learned potential's guess (PET-MAD or PET-OMat) where that lies near the starting structure, and from the starting structure too where the guess goes far. A few collinear magnetic orders are tried wherever a moment survives, and the relaxation keeps the starting symmetry unless such an order lowers it. All this is at 0 K, for perfectly ordered crystals, without zero-point energy, spin–orbit coupling, a Hubbard U or long-range dispersion forces."}, "structure": {"cell": {"a": 7.524, "b": 17.587, "c": 16.712, "beta": 119.55}, "sites": [["Cs", "4e", 0.1529, 0.0677, 0.3908], ["Cs", "4e", 0.2643, 0.6553, 0.4683], ["Zn", "4e", 0.208, 0.1419, 0.731], ["Ge", "4e", 0.3128, 0.645, 0.7813], ["Ge", "4e", 0.4721, 0.0228, 0.2099], ["Ge", "4e", 0.4949, 0.6878, 0.2201], ["S", "4e", 0.1591, 0.6422, 0.866], ["S", "4e", 0.1891, 0.5457, 0.6762], ["S", "4e", 0.202, 0.7488, 0.187], ["S", "4e", 0.3137, 0.0297, 0.827], ["S", "4e", 0.3117, 0.2458, 0.3248], ["S", "4e", 0.3488, 0.1361, 0.1346], ["S", "4e", 0.3834, 0.5736, 0.1445], ["S", "4e", 0.3504, 0.143, 0.6306]], "relaxed_in": "RPBE", "starting_structure": "a calculated one from the Open Quantum Materials Database", "before_relaxation": {"space_group": "P2_1/c", "cell": {"a": 7.311, "b": 17.079, "c": 14.728, "beta": 116.02}, "sites": [["Cs", "4e", 0.1329, 0.0613, 0.3893], ["Cs", "4e", 0.2206, 0.6509, 0.4546], ["Zn", "4e", 0.2406, 0.1464, 0.743], ["Ge", "4e", 0.2767, 0.6491, 0.7772], ["Ge", "4e", 0.4628, 0.0204, 0.2021], ["Ge", "4e", 0.4766, 0.6847, 0.2061], ["S", "4e", 0.1095, 0.6475, 0.8701], ["S", "4e", 0.1696, 0.5441, 0.6673], ["S", "4e", 0.1764, 0.7418, 0.175], ["S", "4e", 0.3317, 0.0344, 0.8494], ["S", "4e", 0.3411, 0.2457, 0.3546], ["S", "4e", 0.3617, 0.1408, 0.1315], ["S", "4e", 0.3883, 0.5632, 0.1346], ["S", "4e", 0.3928, 0.149, 0.6312]]}}, "values": {"volume_Å3_per_atom": 34.36, "density_g_per_cm3": 2.78, "formation_energy_eV_per_atom": -0.721, "band_gap_eV": 2.23, "least_direct_gap_eV": 2.23, "magnetic_order": "none"}, "notes_on_the_results": {"notes": ["Relaxed Cs₂ZnGe₃S₈: space group P2_1/c, 56 atoms in the primitive cell, 34.36 Å³ per atom, 2.78 g/cm³", "Neighbours: Cs1 has 8 S at 3.71 to 4.23 Å [1 more S at 4.46 Å]. Cs2 has 8 S at 3.78 to 4.26 Å [2 more S at 4.67 to 4.78 Å]. Zn has 4 S (2 at 2.40 and 2 at 2.42 Å) [ZnS₄ tetrahedron]. Ge1, Ge2 and Ge3 have 4 S at 2.19 to 2.32 Å [GeS₄ tetrahedron, angles 95 to 118°]. S1 and S5 have 1 Ge at 2.19 to 2.23 Å, 1 Zn at 2.40 to 2.42 Å (Ge–S–Zn 103 to 111°) and 2 Cs at 3.71 to 3.86 Å. S2, S3, S6 and S7 have 2 Ge at 2.26 to 2.32 Å (85 to 104° apart) and 2 Cs at 3.78 to 4.26 Å. S4 has 1 Ge at 2.19 Å, 1 Zn at 2.42 Å (Ge–S–Zn 102°) and 3 Cs (2 at 3.99 and 1 at 4.14 Å). S8 has 1 Ge at 2.22 Å, 1 Zn at 2.40 Å (Ge–S–Zn 107°) and 1 Cs at 3.76 Å. The shortest Ge–Ge distance is 3.09 Å and Zn–Ge 3.58 Å.", "DFT ends in this structure both from the starting structure and from a learned potential's guess.", "Formation energy: −0.721 eV per atom, from bcc Cs (space group Im-3m), hcp Zn (space group P6_3/mmc), Ge (space group Fd-3m) and orthorhombic S₈ (space group Fddd).", "Magnetism: no moments survive from a start with parallel spins.", "Band gap (RPBE): 2.23 eV, direct, at Γ."]}, "run_times": {"this_calculation": ["The learned potential PET-MAD, first guess at the structure, which DFT may not use (56 atoms): 15 s on 4 vCPUs (Intel Xeon).", "RPBE single point, 3 runs (56 atoms): from 28 s (36 k-points) to 3.5 min (8 k-points, spin-polarised) on 16 vCPUs, summing to 4.7 min.", "RPBE relaxation, 4 runs (56 atoms): from 10 s (4 k-points, 2 steps) to 45 s (8 k-points, 10 steps) on 16 vCPUs (AMD EPYC), summing to 91 s.", "RPBE single point with band energies, 2 runs (56 atoms, 6 k-points): 17 s (bands at 5 k-points) and 89 s (bands at 33 k-points) on 16 vCPUs.", "Together these used 2.1 vCPU-hours."]}}